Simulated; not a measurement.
{"formula": "CsYBe2F8", "space_group": "R32", "property": "orbital make-up of the electronic states", "method": {"name": "r²SCAN, with Löwdin's projections of the states", "program": "our DFT code", "known_error": "In our tests on 61 crystals, our DFT code and VASP agreed within 0.05 eV on a centre and 1 point on a share nine times in ten, but another choice of orbitals often changes a share by 10 to 60% of itself, and typically moves a centre by 0.1 eV, or by 0.3 for an early metal's d and 0.7 for a metal's p."}, "notes": ["Our DFT code projects the states on free atoms' orbitals, made orthogonal by Löwdin's method, and our own script averages over energy, so counts and shares are approximate.", "A shell's centre is the mean energy of the middle 80% of its filled states, over all its element's atoms, and its marks are the means around their 10% and 90% points. Its count includes its share of the bonds, so a formally empty shell has one too.", "What a shell has below the lowest energy that is counted, as in the 2s bands of N, O and F, is left out, so its count can be short.", "Energies are from the valence-band top, and states are counted down to −12 eV, or −17 for Cs 5p. A shell may have gaps between its marks, so its centre is a mean and needn't be a level. Weight in a distant band can pull a mark far out, and the centre too.", "The shares of the highest filled and the lowest empty state are means over any states that are degenerate with them. Those within 0.3 eV can differ, since a flatter band nearby can outweigh that state.", "The empty d shell of Cs isn't projected on, so the other atoms' shares take in part of that weight.", "The d shell of Y is wide enough to take in part of the neighbours' states, so its weight in the filled states can be too high.", "These states are calculated without spin–orbit coupling, which would split Cs 5p.", "The remaining notes are on the crystal's structure and ground state.", "The gap of a halide in r²SCAN is typically 25 to 35% too narrow, by our tests."], "caution": "Some of these results are doubtful; see the notes after them.", "structure": {"cell": {"a": 5.002, "c": 26.777}, "sites": [["Cs", "3a", 0, 0, 0], ["Y", "3b", 0, 0, 0.5], ["Be", "6c", 0, 0, 0.2405], ["F", "6c", 0, 0, 0.2958], ["F", "18f", 0.032, 0.3887, 0.8843]], "relaxed_in": "r²SCAN", "starting_structure": "a calculated one from the Alexandria database"}, "values": {"filled_shells": {"Cs 5p": {"electrons_per_atom": 5.9, "centre_eV": -3.7, "lower_mark_eV": -4.0, "upper_mark_eV": -2.5}, "Y 4d": {"electrons_per_atom": 0.9, "centre_eV": -2.98, "lower_mark_eV": -4.1, "upper_mark_eV": -1.6}, "F 2p": {"electrons_per_atom": 5.6, "centre_eV": -1.9, "lower_mark_eV": -3.8, "upper_mark_eV": -0.3}}, "shares_within_0.3_eV_of_the_valence_band_top_percent": {"F 2p": 94, "the rest": 6}, "shares_within_0.3_eV_of_the_conduction_band_bottom_percent": {"Y 4d": 19, "F 2p": 4, "the rest": 76}, "shares_of_the_highest_filled_state_percent": {"F 2p": 92, "the rest": 8}, "shares_of_the_lowest_empty_state_percent": {"Y 4d": 12, "F 2p": 2, "the rest": 86}}, "ground_state": {"method": "r²SCAN", "program": "our DFT code", "energy_above_hull_meV_per_atom": 55, "magnetic_order": "none"}, "notes_on_the_results": {"notes": ["The highest energy at which Cs 5p holds most of the states is −3.66 eV, with no empty range between that and the next filled states.", "The rest of the states lies in shells that aren't named, such as most elements' outer s, or in no orbital, as between the atoms. At the conduction-band bottom it is so large that the named shells are a poor description. Most metals' empty p shells aren't projected on, so their neighbours' counts and shares take in part of that weight."]}, "run_times": {"this_property": ["Our DFT code, r²SCAN single point with density of states (12 atoms, 6×6×6 k-mesh, 13×13×13 k-mesh for the density of states): 41 s on 16 vCPUs (Intel Xeon)."]}}